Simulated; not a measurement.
{"formula": "CoV2S4", "space_group": "C2/m", "property": "electric field gradients and quadrupole couplings", "method": {"name": "r²SCAN", "program": "dft", "known_error": "In our tests on 74 crystals, none a known magnet or with a U, 83 quadrupole couplings lay typically 10% from the measured ones, but small ones can be far off, and in four salts with nearly degenerate d orbitals Fe's Mössbauer splittings were mostly 1.6 to 3 times too large."}, "notes": ["The gradients are for atoms at rest. Vzz is the tensor's principal value of largest size. A coupling is the size of eQVzz/h, for the isotope's tabulated quadrupole moment Q (Stone, IAEA, INDC(NDS)-0833, 2021). A site's number counts its element's sites in the structure's order.", "The gradients are those of the magnetic state, whose order, uneven filling of the orbitals or slight distortion can give a site a gradient or an asymmetry that the structure's symmetry forbids. Where it makes a site's atoms differ, the largest is given. An NQR line leaves out the hyperfine field of that order, which would split it.", "The remaining notes are on the crystal's structure and ground state.", "r²SCAN can give a metal moments that are too large, or that the real one lacks, and can choose the wrong order."], "caution": "Some of these results are doubtful; see the notes after them.", "structure": {"cell": {"a": 12.455, "b": 3.465, "c": 5.883, "beta": 116.81}, "sites": [["Co", "2a", 0, 0, 0], ["V", "4i", 0.2589, 0, 0.2915], ["S", "4i", 0.117, 0, 0.4502], ["S", "4i", 0.3641, 0, 0.0228]], "relaxed_in": "r²SCAN", "starting_structure": "a calculated one from the Materials Project"}, "values": {"sites": {"Co": {"Vzz_1e21_V_per_m2": 6.09, "asymmetry": 0.44, "isotope": "59Co", "quadrupole_coupling_size_MHz": 61.8, "highest_NQR_line_MHz": 13.0}, "V": {"Vzz_1e21_V_per_m2": 2.52, "asymmetry": 0.8, "Vzz_axis": "towards a neighbouring S", "isotope": "51V", "quadrupole_coupling_size_MHz": 3.16, "highest_NQR_line_MHz": 0.631}, "S1": {"Vzz_1e21_V_per_m2": 2.35, "asymmetry": 0.2, "isotope": "33S", "quadrupole_coupling_size_MHz": 3.95, "highest_NQR_line_MHz": 1.99}, "S2": {"Vzz_1e21_V_per_m2": -2.37, "asymmetry": 0.27, "isotope": "33S", "quadrupole_coupling_size_MHz": 3.98, "highest_NQR_line_MHz": 2.01}}}, "ground_state": {"method": "r²SCAN", "program": "dft", "energy_above_hull_meV_per_atom": 30, "magnetic_order": "ferrimagnetic"}, "notes_on_the_results": {"notes": ["By Löwdin's projections, V's d orbitals hold 3.73 electrons, and dxy + dx²−y² − (dxz + dyz)/2 − dz² is +0.22, with z along the axis of Vzz. These counts move charge from anions to cations, so they compare only between sites with like neighbours, and to about 0.03 electron. A positive imbalance makes Vzz more positive, but uneven p orbitals, which aren't counted, often outweigh it.", "At Co, S1 and S2, a coarser mesh of k-points may change the gradient by up to a quarter, or by 0.04 × 10²¹ V/m² where it is small.", "Where the asymmetry is near 1, Vzz's sign and axis say little.", "The remaining notes are on the crystal's structure and ground state.", "The ground state's bands, in r²SCAN, touch or overlap only slightly, and that functional can close a real gap."]}, "run_times": {"this_property": ["r²SCAN single point with electric field gradients, 2 runs (7 atoms, spin-polarised): 69 s (1,728 k-points) and 2.4 min (3,645 k-points) on 16 vCPUs (AMD EPYC).", "r²SCAN single point (7 atoms, 972 k-points, spin-polarised): 59 s on 16 vCPUs (AMD EPYC).", "Together these used 73 vCPU-minutes."]}}